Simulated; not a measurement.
{"formula": "MnFeO(BO3)", "space_group": "Pnma", "property": "refractive index and optical absorption", "method": {"name": "r²SCAN+U by independent particles, moved to HSE06's gap, without excitons, local fields, phonons or spin–orbit coupling", "program": "dft", "known_error": "We have no test on magnets, and in our tests on 54 other crystals with direct gaps over 1.2 eV, it missed the refractive index measured below the gap by 3% on average."}, "notes": ["In a magnet one shift for all transitions is crude, and those within an ion's own shell, which colour many such crystals, are missing.", "The onsets share the error of HSE06's gap. In our tests on 44 magnetic insulators of 3d metals, HSE06 missed the measured gap, mostly an edge of absorption, by 0.7 eV on average, and was usually too wide.", "The remaining notes are on the crystal's structure and ground state.", "In our tests on oxides, the gap in r²SCAN with a U missed measured ones by 0.5 eV on average, and was about as often too wide as too narrow.", "r²SCAN+U can choose the wrong magnetic order, or give one to a crystal that really has none."], "values": {"refractive_index_at_long_wavelengths": 2.12, "electronic_permittivity": 4.49, "refractive_index_at_589_nm": 2.51, "refractive_index_at_589_nm_by_polarisation": {"along a": 2.53, "along b": 2.35, "along c": 2.63}, "birefringence_at_long_wavelengths": 0.112, "birefringence_at_589_nm": 0.287, "abbe_number": null, "onset_of_direct_absorption_at_1_per_μm_eV": 1.84, "onset_above_band_gap_eV": 0.31, "onset_of_direct_absorption_at_10_per_μm_eV": 2.27, "direct_absorption_at_589_nm_per_μm": 4.2, "efficiency_of_an_ideal_solar_cell_0.5_μm_thick_by_direct_absorption_percent": 21.4}, "structure": {"cell": {"a": 9.55, "b": 3.158, "c": 9.453}, "sites": [["Mn", "4c", 0.0976, 0.25, 0.1823], ["Fe", "4c", 0.116, 0.25, 0.5641], ["B", "4c", 0.1733, 0.25, 0.8678], ["O", "4c", 0.0047, 0.25, 0.3842], ["O", "4c", 0.0326, 0.25, 0.8729], ["O", "4c", 0.2432, 0.25, 0.7387], ["O", "4c", 0.2495, 0.25, 0.9941]], "relaxed_in": "r²SCAN+U (U = 1.7 eV on Mn and 2.5 eV on Fe)", "starting_structure": "a calculated one from the Materials Project"}, "ground_state": {"method": "r²SCAN+U", "program": "dft", "energy_above_hull_meV_per_atom": 10, "magnetic_order": "ferrimagnetic"}, "notes_on_the_results": {"notes": ["Every transition is moved up by 0.75 eV, which makes the least direct gap 1.52 eV, as in HSE06. That is also its band gap.", "The transition across r²SCAN+U's least direct gap, at Γ, is forbidden or nearly so: its Kane energy 2|p|²/m is under 0.01 eV. No transition at that point up to 3.0 eV higher has a mean Kane energy of 1 eV.", "Direct absorption that is under 1 per μm, but can still matter in a thick piece, begins at the least direct gap of 1.52 eV.", "Some polarisation reaches 1 per μm at 1.81 eV, and at 1.98 eV all of them do, a spread of 0.17 eV. By axis, it is first reached at 1.81 eV along a, 1.88 eV along b and 1.98 eV along c.", "Up to 9 eV, the mean ε₂, smoothed by 0.1 eV, has 5 peaks, of which the lowest in energy and the most prominent are 3.0 at 2.5 eV, 2.6 at 3.7 eV, 2.5 at 5.6 eV and 2.9 at 7.1 eV.", "Light of 589 nm lies above the direct gap, so the index there is the real part of a complex one, which we haven't tested and which can change fast with the wavelength. The mean index doesn't rise from 656 nm to 486, where it is 2.41 and 2.21, so it has no Abbe number.", "Sunlight (AM1.5G) offers 28.2 mA/cm² above the band gap of 1.52 eV, of which a film 500 nm thick on a mirror, with no reflection at its front, absorbs 19.2. With only the radiative loss of a perfect absorber with that gap, a film's efficiency would be 21.4%.", "The remaining notes are on the crystal's structure and ground state.", "The crystal's relaxation began in space group Pm with 28 atoms in the primitive cell, and ended within 0.03 Å of the higher symmetry of space group Pnma."]}, "run_times": {"this_property": ["HSE06 single point with band energies (28 atoms, 30 k-points, bands at 7 k-points, spin-polarised): 3.7 min on 16 vCPUs (Intel Xeon).", "r²SCAN+U single point with independent-particle optics (28 atoms, 144 k-points, 72-point k-mesh for the optics, 225 bands, k·p interpolation between the k-points, spin-polarised): 3.9 min on 16 vCPUs (Intel Xeon).", "r²SCAN+U single point with independent-particle optics (28 atoms, 144 k-points, 1 k-point for the optics, 75 empty bands, spin-polarised): 2.0 min on 16 vCPUs (Intel Xeon).", "Together these used 2.5 vCPU-hours."]}}